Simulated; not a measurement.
{"formula": "Na5Al3F14", "space_group": "P4/mnc", "property": "dielectric response", "method": {"name": "r²SCAN perturbation theory, at 0 K", "program": "dft", "known_error": "In our tests against measurements, in r²SCAN, electronic permittivities of main-group and closed-shell compounds were typically 4% too high (65 crystals)."}, "notes": ["The indices and the reflectance, at normal incidence, hold well below the gap and above the vibrations, and the polarisability is by Clausius and Mossotti's relation. A single permittivity is a mean over directions, and the single index and the reflectance follow from the mean electronic permittivity. The principal indices are listed lowest first, and the birefringence is their spread.", "Tensors have x along a and y in the plane of a and b, and a Born tensor is that of the atom at its site's listed position, with a row for each direction of the field. An element's sites are numbered in the structure's order.", "The listed frequencies are harmonic, at Γ and transverse, with each degenerate set given once, and a negative one is imaginary. Stability away from Γ wasn't calculated.", "The remaining notes are on the crystal's structure and ground state.", "The gap of a halide in r²SCAN is typically 25 to 35% too narrow, by our tests."], "structure": {"cell": {"a": 6.952, "c": 10.375}, "sites": [["Na", "2a", 0, 0, 0], ["Na", "8g", 0.2199, 0.7199, 0.25], ["Al", "2b", 0, 0, 0.5], ["Al", "4c", 0, 0.5, 0], ["F", "4e", 0, 0, 0.3272], ["F", "8h", 0.2522, 0.5735, 0], ["F", "16i", 0.0413, 0.3197, 0.1207]], "relaxed_in": "r²SCAN", "starting_structure": "a measured one from the Crystallography Open Database"}, "values": {"static_permittivity": null, "electronic_permittivity": 1.86, "ionic_permittivity": null, "refractive_index": 1.36, "principal_refractive_indices": [1.358, 1.365, 1.365], "birefringence": 0.007, "reflectance_below_the_gap": 0.024, "electronic_polarisability_Å3_per_formula_unit": 13.3, "static_permittivity_tensor": null, "electronic_permittivity_tensor": [[1.86, 0, 0], [0, 1.86, 0], [0, 0, 1.85]], "born_charges_e": [{"site": "Na1", "mean": 1.12, "tensor": [[1.17, -0.01, 0], [0.01, 1.17, 0], [0, 0, 1.01]]}, {"site": "Na2", "mean": 1.07, "tensor": [[1.04, 0.03, -0.04], [0.03, 1.04, 0.04], [-0.02, 0.02, 1.13]]}, {"site": "Al1", "mean": 2.8, "tensor": [[2.89, 0.11, 0], [-0.11, 2.89, 0], [0, 0, 2.63]]}, {"site": "Al2", "mean": 2.76, "tensor": [[2.95, 0.07, 0], [-0.03, 2.68, 0], [0, 0, 2.64]]}, {"site": "F1", "mean": -0.98, "tensor": [[-0.88, -0.01, 0], [0.01, -0.88, 0], [0, 0, -1.18]]}, {"site": "F2", "mean": -1.0, "tensor": [[-1.52, -0.01, 0], [-0.01, -0.76, 0], [0, 0, -0.73]]}, {"site": "F3", "mean": -0.97, "tensor": [[-0.88, 0.04, -0.04], [0.05, -1.0, 0.18], [-0.04, 0.19, -1.02]]}], "infrared_active_frequencies_cm-1": [74, 89, 92, 102, 108, 126, 129, 135, 161, 189, 217, 229, 242, 243, 264, 290, 299, 324, 348, 352, 393, 403, 405, 581, 587, 609, 624, 630, 635, 652, 658], "permittivity_that_each_adds": null, "other_optical_frequencies_cm-1": [-31, 33, 44, 45, 78, 93, 93, 106, 131, 133, 137, 139, 145, 156, 161, 167, 183, 192, 201, 218, 223, 224, 227, 237, 240, 241, 249, 260, 262, 269, 277, 282, 285, 304, 314, 320, 325, 333, 346, 347, 348, 357, 368, 388, 389, 397, 407, 416, 418, 436, 448, 456, 462, 529, 536, 597, 597, 602, 602, 619, 647, 648, 717], "highest_polar_longitudinal_frequency_cm-1": 731}, "measured": ["The measured refractive index is 1.342, for visible light polarised along c (quoted by Fleischer et al., U.S. Geological Survey Bulletin 1627, 1984).", "The measured refractive index is 1.349, for visible light polarised in the basal plane (quoted by Fleischer et al., U.S. Geological Survey Bulletin 1627, 1984).", "An index that is measured with visible or near-infrared light lies above its long-wavelength limit, and the more so the nearer the light is to the gap.", "Measured: refractive index 1.33 (chiolite).", "Measured: size of the birefringence 0.007 (chiolite, single crystal, at 589 nm)."], "ground_state": {"method": "r²SCAN", "program": "dft", "energy_above_hull_meV_per_atom": 0, "magnetic_order": "none"}, "notes_on_the_results": {"notes": ["The static permittivity is too unsure to count as a result. A vibration at Γ is imaginary, at 31i cm⁻¹, so in r²SCAN the crystal would distort, unless zero-point motion or heat holds it. The ions' response holds only at a minimum. Moving the atoms along the vibration at 31i cm⁻¹ would lower the space group to C2/c or P2_1/c, or further, depending on how its components are combined. As calculated, the static permittivity would be 10.2 in the plane of a and b and 6.80 along c, with a mean of 9.07.", "The lowest optical vibration's kinetic energy is 85% F and 15% Na, and the highest one's 62% Al and 38% F.", "By site, the lowest vibration's kinetic energy is 32% F2, 29% F3, 24% F1 and 15% Na2.", "The structure's symmetry forbids piezoelectricity."]}, "run_times": {"this_property": ["r²SCAN DFPT Γ-point phonons, permittivity and Born charges with their ground state (44 atoms, 36 k-points): 27 min on 16 vCPUs (Intel Xeon)."]}}